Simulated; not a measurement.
{"formula": "K2PdI2Br2", "space_group": "Pmm2", "property": "refractive index and optical absorption", "method": {"name": "r²SCAN+rVV10 by independent particles, moved to HSE06's gap, without excitons, local fields, phonons or spin–orbit coupling", "program": "dft", "known_error": "In our tests on 54 crystals with direct gaps over 1.2 eV, it missed the refractive index measured below the gap by 3% on average, while Abbe numbers were about a quarter too high, and absorption near the edge was often only half the measured."}, "notes": ["If p, d or f levels of I form a band edge, spin–orbit coupling mixes them, which can brighten a weak or forbidden transition, though not one that parity forbids, and can shrink the spread between polarisations.", "The onsets share the error of HSE06's gap. In our tests on nine compounds of Pd, Pt or Ir without moments, none an oxide, fluoride or chloride, HSE06 missed the measured gap by 0.3 eV on average, either way.", "Coordinates of k are in the reciprocal axes of the conventional cell."], "caution": "Some of these results are doubtful; see the notes after them.", "values": {"refractive_index_at_long_wavelengths": 1.94, "electronic_permittivity": 3.77, "refractive_index_at_589_nm": 2.07, "refractive_index_at_589_nm_by_polarisation": {"along a": 1.74, "along b": 2.23, "along c": 2.19}, "birefringence_at_long_wavelengths": 0.348, "birefringence_at_589_nm": 0.49, "abbe_number": null, "onset_of_direct_absorption_at_1_per_μm_eV": 2.69, "onset_above_band_gap_eV": 0.99, "onset_of_direct_absorption_at_10_per_μm_eV": 3.01, "direct_absorption_at_589_nm_per_μm": 0.0055, "efficiency_of_an_ideal_solar_cell_0.5_μm_thick_by_direct_absorption_percent": 5.9}, "structure": {"cell": {"a": 4.352, "b": 7.659, "c": 7.651}, "sites": [["K", "1a", 0, 0, 0], ["K", "1b", 0, 0.5, 0.4362], ["Pd", "1c", 0.5, 0, 0.4678], ["I", "2h", 0.5, 0.2394, 0.7084], ["Br", "2h", 0.5, 0.2309, 0.237]], "relaxed_in": "r²SCAN+rVV10", "starting_structure": "a calculated one from the Open Quantum Materials Database"}, "ground_state": {"method": "r²SCAN+rVV10", "program": "dft", "energy_above_hull_meV_per_atom": 64, "magnetic_order": "none"}, "notes_on_the_results": {"notes": ["Every transition is moved up by 0.90 eV, which makes the least direct gap 1.95 eV, as in HSE06. The band gap in HSE06 is 1.70 eV, and without phonons nothing is absorbed between the two.", "The transition across r²SCAN+rVV10's least direct gap, at the zone-boundary point k = (0, 0.5, 0.5), is forbidden or nearly so: its Kane energy 2|p|²/m is under 0.01 eV. The first transition at that point whose mean Kane energy is 1 eV or more lies 1.84 eV higher.", "Direct absorption that is under 1 per μm, but can still matter in a thick piece, begins at the least direct gap of 1.95 eV.", "Some polarisation reaches 1 per μm at 2.58 eV, and at 5.23 eV all of them do, a spread of 2.65 eV. By axis, it is first reached at 5.23 eV along a, 2.58 eV along b and 2.76 eV along c.", "Up to 9 eV, the mean ε₂, smoothed by 0.1 eV, has peaks of 2.2 at 3.1 eV, 3.2 at 3.9 eV, 2.8 at 4.5 eV and 1.9 at 5.7 eV.", "Light of 589 nm lies above the direct gap, so the index there is the real part of a complex one, which we haven't tested and which can change fast with the wavelength. The mean index rises by 0.1605 from 656 to 486 nm, for an Abbe number of 6.7, which doesn't count, since the crystal absorbs at or near those wavelengths.", "Sunlight (AM1.5G) offers 22.4 mA/cm² above the band gap of 1.70 eV, of which a film 500 nm thick on a mirror, with no reflection at its front, absorbs 4.7 by direct transitions. With only the radiative loss of a perfect absorber with that gap, a film's efficiency would be 5.9%.", "Spin–orbit coupling, which is left out, narrows the least direct gap by 0.08 eV, and may move the onsets by as much.", "The remaining notes are on the crystal's structure and ground state.", "In our tests on compounds of Rh, Ir, Pd, Pt or Au with oxygen or a halogen, so narrow a gap in r²SCAN+rVV10 was typically 45 to 65% narrower than HSE06's, which may itself be too wide."]}, "run_times": {"this_property": ["HSE06 single point with band energies (7 atoms, 54 k-points, bands at 6 k-points): 28 s on 16 vCPUs (Intel Xeon).", "r²SCAN+rVV10 single point with independent-particle optics (7 atoms, 128 k-points, 91 bands, k·p interpolation between the k-points): 98 s on 4 vCPUs (Intel Xeon).", "r²SCAN+rVV10 single point with independent-particle optics (7 atoms, 128 k-points, 1 k-point for the optics, 18 empty bands): 74 s on 4 vCPUs (Intel Xeon).", "Together these used 19 vCPU-minutes."]}}